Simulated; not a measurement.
{"material": "amorphous Ta₀.₇Er₀.₃O₂.₂ on 4H-SiC", "family": "amorphous insulators on GaN and silicon carbide", "design": {"channel": "4H-SiC", "host": "Ta", "guest": "Er", "share": 0.3, "nitrogen": 0}, "what": "one periodic stack of amorphous Ta₀.₇Er₀.₃O₂.₂ and 4H-SiC(0001), with two interfaces", "formula": "Er9Ta21C120H24O78Si120", "method": "Quenched from the melt with the learned potential PET-MAD, and partly relaxed in r²SCAN (our DFT code) with the channel's inner planes held. The barriers use this stack's line-up, HSE06 edges for the channel, and dielectric-dependent PBE0 edges for the vibrating glass. The channel is two mirrored halves, whose backs are capped with hydrogen and face each other across a gap.", "check_against_measurements": {"summary": "Barriers for holes were compared with 18 photoemission values from three groups, mostly of simple oxides on GaN. A change of insulator within one group's values was 0.63 eV off, against 1.03 eV for predicting no change, but among the metal oxides alone it was hardly better than predicting no change. Barriers for electrons failed the same check (1.6 eV off, no better than no change), and oxynitrides, the interface's own dipole and the other properties are unchecked.", "properties": {"barrier for holes": {"bar": "missed, with an error in a change of 0.63 eV, where 0.5 was allowed and predicting no change gives 1.03", "least_change_taken_as_resolved": "0.65 eV"}}, "failed": {"barrier for electrons": "an error in a change of 1.63 eV, against a bar of 0.50 and 1.60 for predicting no change"}}, "known_limit": "Against 12 measured cases on GaN and SiC, ten of this method's conduction edges were within about 0.8 eV, as often high as low. MgO's was about 3 eV too low, and that of an oxide of Al and Ti 1.5 eV too high. So a change in the barrier for electrons between insulators was no better than predicting none. Where our DFT code holds a lanthanide's 4f shell in the core, it uses pslibrary's PAW files with an added f projector. That projector was set by agreement with VASP, so a repeat in VASP isn't wholly independent.", "caveats": ["The learned potential treated Er as Y. DFT has Er with its 4f shell in the core, so the edges leave out any 4f levels.", "By our own rule, a cell is partly crystallised if its cations' strongest Bragg peak is over half a perfect crystal's. Glassy ones have 0.15 to 0.4 of it, and some lie between.", "The hybrid's gaps of these glasses can miss those of real films by about 2 eV either way. Silica's is 9.9 eV against a measured 8.9 (Afanas'ev and Stesmans, 2000), and MgO's barriers on GaN are 2.3 eV for holes and 0.1 for electrons, against a measured 1.2 and 2.8 (Supardan and colleagues, 2019)."], "quench_ps": 13.8, "partly_crystallised": false, "strongest_bragg_peak_of_the_cations": 0.269, "barriers_ev": {"electrons": 0.057, "holes": 2.399}, "r2scan_gap_at_one_k_point_ev": 2.045, "largest_force_left_ev_angstrom": 0.063, "structure_from_learned_potential": {"lattice_angstrom": [[9.228, 5.328, 0.0], [-9.228, 5.328, 0.0], [0.0, 0.0, 45.776]], "sites_fractional": [["Si", 0.9971, 0.5056, 0.5955], ["Si", 0.1664, 0.8379, 0.5974], ["Si", 0.9986, 0.9991, 0.5987], ["Si", 0.165, 0.336, 0.5993], ["Si", 0.3252, 0.6647, 0.599], ["Si", 0.3343, 0.1679, 0.5996], ["Si", 0.4955, 0.5006, 0.5987], ["Si", 0.6643, 0.8326, 0.5981], ["Si", 0.501, 0.004, 0.6005], ["Si", 0.6703, 0.3355, 0.5994], ["Si", 0.8322, 0.6672, 0.5982], ["Si", 0.8335, 0.168, 0.5997], ["C", 0.1658, 0.6709, 0.5838], ["C", 0.3345, 0.0027, 0.5851], ["C", 0.1656, 0.1691, 0.5862], ["C", 0.3289, 0.5006, 0.5848], ["C", 0.4958, 0.8324, 0.5864], ["C", 0.5016, 0.3349, 0.5857], ["C", 0.6652, 0.6666, 0.5851], ["C", 0.8322, 0.0003, 0.5854], ["C", 0.6676, 0.1686, 0.5853], ["C", 0.83, 0.5017, 0.5838], ["C", 0.9975, 0.8336, 0.5843], ["C", 0.0, 0.3362, 0.5853], ["Si", 0.1671, 0.6677, 0.5431], ["Si", 0.3341, 0.0009, 0.5439], ["Si", 0.1666, 0.1674, 0.5442], ["Si", 0.3321, 0.4998, 0.5437], ["Si", 0.4989, 0.8331, 0.5443], ["Si", 0.5005, 0.3332, 0.5442], ["Si", 0.6665, 0.6665, 0.5437], ["Si", 0.833, 0.0, 0.5439], ["Si", 0.6666, 0.1671, 0.5441], ["Si", 0.8321, 0.5, 0.5431], ["Si", 0.9993, 0.8333, 0.5434], ["Si", 0.0001, 0.3334, 0.5437], ["C", 0.1667, 0.5, 0.53], ["C", 0.3333, 0.8333, 0.53], ["C", 0.1667, 1.0, 0.53], ["C", 0.3333, 0.3333, 0.53], ["C", 0.5, 0.6667, 0.53], ["C", 0.5, 0.1667, 0.53], ["C", 0.6667, 0.5, 0.53], ["C", 0.8333, 0.8333, 0.53], ["C", 0.6667, 1.0, 0.53], ["C", 0.8333, 0.3333, 0.53], ["C", 0.0, 0.6667, 0.53], ["C", 0.0, 0.1667, 0.53], ["Si", 0.1667, 0.5, 0.4886], ["Si", 0.3333, 0.8333, 0.4886], ["Si", 0.1667, 1.0, 0.4886], ["Si", 0.3333, 0.3333, 0.4886], ["Si", 0.5, 0.6667, 0.4886], ["Si", 0.5, 0.1667, 0.4886], ["Si", 0.6667, 0.5, 0.4886], ["Si", 0.8333, 0.8333, 0.4886], ["Si", 0.6667, 1.0, 0.4886], ["Si", 0.8333, 0.3333, 0.4886], ["Si", 0.0, 0.6667, 0.4886], ["Si", 0.0, 0.1667, 0.4886], ["C", 0.1667, 0.6667, 0.4749], ["C", 0.3333, 0.0, 0.4749], ["C", 0.1667, 0.1667, 0.4749], ["C", 0.3333, 0.5, 0.4749], ["C", 0.5, 0.8333, 0.4749], ["C", 0.5, 0.3333, 0.4749], ["C", 0.6667, 0.6667, 0.4749], ["C", 0.8333, 0.0, 0.4749], ["C", 0.6667, 0.1667, 0.4749], ["C", 0.8333, 0.5, 0.4749], ["C", 0.0, 0.8333, 0.4749], ["C", 0.0, 0.3333, 0.4749], ["Si", 0.1667, 0.6667, 0.4336], ["Si", 0.3333, 0.0, 0.4336], ["Si", 0.1667, 0.1667, 0.4336], ["Si", 0.3333, 0.5, 0.4336], ["Si", 0.5, 0.8333, 0.4336], ["Si", 0.5, 0.3333, 0.4336], ["Si", 0.6667, 0.6667, 0.4336], ["Si", 0.8333, 0.0, 0.4336], ["Si", 0.6667, 0.1667, 0.4336], ["Si", 0.8333, 0.5, 0.4336], ["Si", 0.0, 0.8333, 0.4336], ["Si", 0.0, 0.3333, 0.4336], ["C", 1.0, 0.5, 0.42], ["C", 0.1667, 0.8333, 0.42], ["C", 0.0, 0.0, 0.42], ["C", 0.1667, 0.3333, 0.42], ["C", 0.3333, 0.6667, 0.42], ["C", 0.3333, 0.1667, 0.42], ["C", 0.5, 0.5, 0.42], ["C", 0.6667, 0.8333, 0.42], ["C", 0.5, 1.0, 0.42], ["C", 0.6667, 0.3333, 0.42], ["C", 0.8333, 0.6667, 0.42], ["C", 0.8333, 0.1667, 0.42], ["Si", 1.0, 0.5, 0.3786], ["Si", 0.1667, 0.8333, 0.3786], ["Si", 0.0, 0.0, 0.3786], ["Si", 0.1667, 0.3333, 0.3786], ["Si", 0.3333, 0.6667, 0.3786], ["Si", 0.3333, 0.1667, 0.3786], ["Si", 0.5, 0.5, 0.3786], ["Si", 0.6667, 0.8333, 0.3786], ["Si", 0.5, 1.0, 0.3786], ["Si", 0.6667, 0.3333, 0.3786], ["Si", 0.8333, 0.6667, 0.3786], ["Si", 0.8333, 0.1667, 0.3786], ["C", 0.1667, 0.6667, 0.3649], ["C", 0.3333, 0.0, 0.3649], ["C", 0.1667, 0.1667, 0.3649], ["C", 0.3333, 0.5, 0.3649], ["C", 0.5, 0.8333, 0.3649], ["C", 0.5, 0.3333, 0.3649], ["C", 0.6667, 0.6667, 0.3649], ["C", 0.8333, 0.0, 0.3649], ["C", 0.6667, 0.1667, 0.3649], ["C", 0.8333, 0.5, 0.3649], ["C", 0.0, 0.8333, 0.3649], ["C", 0.0, 0.3333, 0.3649], ["H", 0.1667, 0.6667, 0.3415], ["H", 0.3333, 0.0, 0.3415], ["H", 0.1667, 0.1667, 0.3415], ["H", 0.3333, 0.5, 0.3415], ["H", 0.5, 0.8333, 0.3415], ["H", 0.5, 0.3333, 0.3415], ["H", 0.6667, 0.6667, 0.3415], ["H", 0.8333, 0.0, 0.3415], ["H", 0.6667, 0.1667, 0.3415], ["H", 0.8333, 0.5, 0.3415], ["H", 0.0, 0.8333, 0.3415], ["H", 0.0, 0.3333, 0.3415], ["Si", 0.9997, 0.5, 0.9999], ["Si", 0.1644, 0.8299, 0.0013], ["Si", 0.9993, 0.9999, 0.0004], ["Si", 0.1637, 0.3306, 0.9992], ["Si", 0.3342, 0.6657, 0.0015], ["Si", 0.3326, 0.1669, 1.0], ["Si", 0.5016, 0.4994, 0.9985], ["Si", 0.6695, 0.8338, 0.0006], ["Si", 0.4948, 0.9968, 0.9956], ["Si", 0.6644, 0.3333, 0.9994], ["Si", 0.8313, 0.6655, 0.9996], ["Si", 0.8343, 0.1649, 0.9995], ["C", 0.1667, 0.6644, 0.0146], ["C", 0.3329, 0.9985, 0.0133], ["C", 0.1648, 0.1662, 0.0139], ["C", 0.3334, 0.4972, 0.0127], ["C", 0.501, 0.8346, 0.0126], ["C", 0.5, 0.3341, 0.0137], ["C", 0.6656, 0.665, 0.0139], ["C", 0.8339, 0.0002, 0.0145], ["C", 0.6642, 0.1642, 0.0112], ["C", 0.8328, 0.4997, 0.0131], ["C", 0.9973, 0.8319, 0.0137], ["C", 0.9991, 0.3334, 0.0135], ["Si", 0.1667, 0.6662, 0.0554], ["Si", 0.3341, 0.9999, 0.0545], ["Si", 0.1661, 0.1666, 0.0549], ["Si", 0.3335, 0.499, 0.0546], ["Si", 0.5002, 0.8344, 0.0544], ["Si", 0.5001, 0.3338, 0.0547], ["Si", 0.6664, 0.666, 0.0549], ["Si", 0.8337, 0.0003, 0.0552], ["Si", 0.6654, 0.1657, 0.0538], ["Si", 0.8332, 0.5, 0.0547], ["Si", 0.9993, 0.8332, 0.055], ["Si", 0.9999, 0.3333, 0.0548], ["C", 0.1667, 0.5, 0.0686], ["C", 0.3333, 0.8333, 0.0686], ["C", 0.1667, 1.0, 0.0686], ["C", 0.3333, 0.3333, 0.0686], ["C", 0.5, 0.6667, 0.0686], ["C", 0.5, 0.1667, 0.0686], ["C", 0.6667, 0.5, 0.0686], ["C", 0.8333, 0.8333, 0.0686], ["C", 0.6667, 1.0, 0.0686], ["C", 0.8333, 0.3333, 0.0686], ["C", 0.0, 0.6667, 0.0686], ["C", 0.0, 0.1667, 0.0686], ["Si", 0.1667, 0.5, 0.11], ["Si", 0.3333, 0.8333, 0.11], ["Si", 0.1667, 1.0, 0.11], ["Si", 0.3333, 0.3333, 0.11], ["Si", 0.5, 0.6667, 0.11], ["Si", 0.5, 0.1667, 0.11], ["Si", 0.6667, 0.5, 0.11], ["Si", 0.8333, 0.8333, 0.11], ["Si", 0.6667, 1.0, 0.11], ["Si", 0.8333, 0.3333, 0.11], ["Si", 0.0, 0.6667, 0.11], ["Si", 0.0, 0.1667, 0.11], ["C", 0.1667, 0.6667, 0.1238], ["C", 0.3333, 0.0, 0.1238], ["C", 0.1667, 0.1667, 0.1238], ["C", 0.3333, 0.5, 0.1238], ["C", 0.5, 0.8333, 0.1238], ["C", 0.5, 0.3333, 0.1238], ["C", 0.6667, 0.6667, 0.1238], ["C", 0.8333, 0.0, 0.1238], ["C", 0.6667, 0.1667, 0.1238], ["C", 0.8333, 0.5, 0.1238], ["C", 0.0, 0.8333, 0.1238], ["C", 0.0, 0.3333, 0.1238], ["Si", 0.1667, 0.6667, 0.165], ["Si", 0.3333, 0.0, 0.165], ["Si", 0.1667, 0.1667, 0.165], ["Si", 0.3333, 0.5, 0.165], ["Si", 0.5, 0.8333, 0.165], ["Si", 0.5, 0.3333, 0.165], ["Si", 0.6667, 0.6667, 0.165], ["Si", 0.8333, 0.0, 0.165], ["Si", 0.6667, 0.1667, 0.165], ["Si", 0.8333, 0.5, 0.165], ["Si", 0.0, 0.8333, 0.165], ["Si", 0.0, 0.3333, 0.165], ["C", 1.0, 0.5, 0.1786], ["C", 0.1667, 0.8333, 0.1786], ["C", 0.0, 0.0, 0.1786], ["C", 0.1667, 0.3333, 0.1786], ["C", 0.3333, 0.6667, 0.1786], ["C", 0.3333, 0.1667, 0.1786], ["C", 0.5, 0.5, 0.1786], ["C", 0.6667, 0.8333, 0.1786], ["C", 0.5, 1.0, 0.1786], ["C", 0.6667, 0.3333, 0.1786], ["C", 0.8333, 0.6667, 0.1786], ["C", 0.8333, 0.1667, 0.1786], ["Si", 1.0, 0.5, 0.22], ["Si", 0.1667, 0.8333, 0.22], ["Si", 0.0, 0.0, 0.22], ["Si", 0.1667, 0.3333, 0.22], ["Si", 0.3333, 0.6667, 0.22], ["Si", 0.3333, 0.1667, 0.22], ["Si", 0.5, 0.5, 0.22], ["Si", 0.6667, 0.8333, 0.22], ["Si", 0.5, 1.0, 0.22], ["Si", 0.6667, 0.3333, 0.22], ["Si", 0.8333, 0.6667, 0.22], ["Si", 0.8333, 0.1667, 0.22], ["C", 0.1667, 0.6667, 0.2338], ["C", 0.3333, 0.0, 0.2338], ["C", 0.1667, 0.1667, 0.2338], ["C", 0.3333, 0.5, 0.2338], ["C", 0.5, 0.8333, 0.2338], ["C", 0.5, 0.3333, 0.2338], ["C", 0.6667, 0.6667, 0.2338], ["C", 0.8333, 0.0, 0.2338], ["C", 0.6667, 0.1667, 0.2338], ["C", 0.8333, 0.5, 0.2338], ["C", 0.0, 0.8333, 0.2338], ["C", 0.0, 0.3333, 0.2338], ["H", 0.1667, 0.6667, 0.2572], ["H", 0.3333, 0.0, 0.2572], ["H", 0.1667, 0.1667, 0.2572], ["H", 0.3333, 0.5, 0.2572], ["H", 0.5, 0.8333, 0.2572], ["H", 0.5, 0.3333, 0.2572], ["H", 0.6667, 0.6667, 0.2572], ["H", 0.8333, 0.0, 0.2572], ["H", 0.6667, 0.1667, 0.2572], ["H", 0.8333, 0.5, 0.2572], ["H", 0.0, 0.8333, 0.2572], ["H", 0.0, 0.3333, 0.2572], ["O", 0.1499, 0.3227, 0.9632], ["O", 0.1726, 0.9835, 0.6909], ["Ta", 0.6796, 0.8116, 0.6741], ["O", 0.2594, 0.8202, 0.9182], ["Ta", 0.4775, 0.0207, 0.7845], ["O", 0.6525, 0.0322, 0.8114], ["O", 0.6632, 0.3532, 0.9638], ["O", 0.918, 0.4139, 0.6788], ["O", 0.0079, 0.6867, 0.6771], ["O", 0.0755, 0.0507, 0.7366], ["O", 0.2135, 0.5582, 0.8186], ["Ta", 0.8432, 0.1448, 0.8248], ["O", 0.7947, 0.5495, 0.7083], ["O", 0.6281, 0.2665, 0.8667], ["Ta", 0.3609, 0.0468, 0.8624], ["O", 0.3224, 0.0308, 0.7609], ["O", 0.8384, 0.6634, 0.6349], ["O", 0.9543, 0.3039, 0.7978], ["O", 0.475, 0.4996, 0.6332], ["Ta", 0.8055, 0.6027, 0.7857], ["O", 0.7992, 0.4624, 0.9099], ["O", 0.9939, 0.5214, 0.6312], ["Er", 0.0224, 0.0053, 0.8784], ["O", 0.167, 0.5655, 0.7569], ["O", 0.0098, 0.7625, 0.7461], ["O", 0.5133, 0.0167, 0.6354], ["Ta", 0.044, 0.871, 0.6618], ["O", 0.4231, 0.4432, 0.8116], ["O", 0.5358, 0.6403, 0.6933], ["Ta", 0.4781, 0.9487, 0.9146], ["O", 0.8623, 0.2645, 0.8555], ["Er", 0.3881, 0.6848, 0.7317], ["Ta", 0.7768, 0.2893, 0.8921], ["Er", 0.4125, 0.3278, 0.7692], ["O", 0.6121, 0.4586, 0.674], ["O", 0.9578, 0.3023, 0.9097], ["Ta", 0.4003, 0.5847, 0.8283], ["O", 0.9962, 0.9962, 0.964], ["Ta", 0.667, 0.4869, 0.9355], ["O", 0.8736, 0.0348, 0.7844], ["Ta", 0.8262, 0.841, 0.9363], ["O", 0.6524, 0.4984, 0.7569], ["Ta", 0.124, 0.4912, 0.6565], ["O", 0.3564, 0.2156, 0.8509], ["O", 0.7048, 0.5067, 0.8175], ["Er", 0.6826, 0.1516, 0.6649], ["O", 0.6328, 0.7926, 0.7431], ["O", 0.3344, 0.1727, 0.6349], ["O", 0.6661, 0.0507, 0.7578], ["O", 0.699, 0.3495, 0.6357], ["Ta", 0.179, 0.649, 0.9412], ["Er", 0.5459, 0.4101, 0.8579], ["O", 0.6576, 0.9565, 0.6884], ["O", 0.9854, 0.8525, 0.9147], ["Ta", 0.0017, 0.1968, 0.9351], ["O", 0.2037, 0.5442, 0.6933], ["O", 0.6668, 0.1287, 0.914], ["O", 0.5166, 0.4077, 0.9085], ["O", 0.4812, 0.9857, 0.9601], ["O", 0.6918, 0.8377, 0.9655], ["O", 0.8419, 0.1707, 0.6347], ["Ta", 0.8124, 0.5152, 0.6652], ["O", 0.4428, 0.8324, 0.7734], ["O", 0.3883, 0.086, 0.904], ["O", 0.0116, 0.5133, 0.9638], ["O", 0.588, 0.2291, 0.7739], ["O", 0.8538, 0.0041, 0.9144], ["Ta", 0.1736, 0.9219, 0.7325], ["O", 0.2833, 0.6389, 0.6347], ["O", 0.3287, 0.1693, 0.9654], ["O", 0.82, 0.6635, 0.9631], ["O", 0.1644, 0.9289, 0.8632], ["Er", 0.3756, 0.3343, 0.6642], ["O", 0.2482, 0.8037, 0.7205], ["O", 0.6629, 0.8236, 0.6341], ["O", 0.5556, 0.7458, 0.8126], ["Er", 0.209, 0.0026, 0.9353], ["O", 0.9316, 0.2506, 0.7363], ["Er", 0.4283, 0.5693, 0.919], ["O", 0.1592, 0.8473, 0.6329], ["O", 0.0035, 0.9854, 0.6343], ["O", 0.9965, 0.637, 0.8016], ["O", 0.1543, 0.812, 0.9661], ["O", 0.3286, 0.6601, 0.9651], ["Ta", 0.5892, 0.5091, 0.7168], ["O", 0.9069, 0.0334, 0.842], ["O", 0.4395, 0.5599, 0.8664], ["O", 0.672, 0.2363, 0.711], ["Ta", 0.7447, 0.2469, 0.7467], ["O", 0.4313, 0.5121, 0.7427], ["O", 0.8768, 0.4521, 0.7611], ["Ta", 0.0179, 0.1594, 0.7575], ["O", 0.6886, 0.6709, 0.9166], ["O", 0.8546, 0.1628, 0.9643], ["Er", 0.0221, 0.5823, 0.7204], ["O", 0.7821, 0.7631, 0.7863], ["O", 0.4662, 0.9432, 0.8725], ["Ta", 0.6685, 0.8688, 0.7792], ["O", 0.5117, 0.7968, 0.9162], ["O", 0.8612, 0.8397, 0.6824], ["O", 0.4432, 0.3178, 0.715], ["O", 0.2106, 0.5442, 0.9139], ["O", 0.136, 0.1626, 0.9126], ["O", 0.163, 0.3501, 0.6379], ["Ta", 0.0612, 0.5108, 0.7908], ["O", 0.5143, 0.5067, 0.9624], ["O", 0.3933, 0.012, 0.8193], ["O", 0.1883, 0.2829, 0.7747]]}, "structure_after_r2scan": {"lattice_angstrom": [[9.228, 5.328, 0.0], [-9.228, 5.328, 0.0], [0.0, 0.0, 45.776]], "sites_fractional": [["Si", 0.9987, 0.5052, 0.5958], ["Si", 0.1678, 0.8375, 0.5975], ["Si", 0.0, 0.9986, 0.599], ["Si", 0.1665, 0.3351, 0.5992], ["Si", 0.3269, 0.6644, 0.5989], ["Si", 0.336, 0.1684, 0.5999], ["Si", 0.4975, 0.5009, 0.5988], ["Si", 0.6656, 0.8322, 0.5982], ["Si", 0.502, 0.0034, 0.6006], ["Si", 0.6718, 0.3349, 0.5995], ["Si", 0.8339, 0.6669, 0.5984], ["Si", 0.8349, 0.1674, 0.5998], ["C", 0.1668, 0.6705, 0.584], ["C", 0.3357, 0.0028, 0.5854], ["C", 0.1668, 0.1683, 0.5864], ["C", 0.3308, 0.5003, 0.5849], ["C", 0.4973, 0.8323, 0.5866], ["C", 0.5031, 0.335, 0.586], ["C", 0.6668, 0.6666, 0.5853], ["C", 0.8336, 1.0, 0.5857], ["C", 0.6687, 0.168, 0.5854], ["C", 0.8317, 0.5014, 0.5841], ["C", 0.9989, 0.8333, 0.5845], ["C", 0.0012, 0.3359, 0.5855], ["Si", 0.1672, 0.6677, 0.5432], ["Si", 0.3343, 0.0009, 0.5441], ["Si", 0.1667, 0.1672, 0.5442], ["Si", 0.3324, 0.4998, 0.5437], ["Si", 0.499, 0.833, 0.5443], ["Si", 0.5008, 0.3332, 0.5443], ["Si", 0.6669, 0.6664, 0.5438], ["Si", 0.8333, 0.9999, 0.5441], ["Si", 0.6667, 0.1669, 0.5442], ["Si", 0.8324, 0.5, 0.5432], ["Si", 0.9994, 0.8331, 0.5435], ["Si", 0.0003, 0.3333, 0.5438], ["C", 0.1667, 0.5, 0.53], ["C", 0.3333, 0.8333, 0.53], ["C", 0.1667, 1.0, 0.53], ["C", 0.3333, 0.3333, 0.53], ["C", 0.5, 0.6667, 0.53], ["C", 0.5, 0.1667, 0.53], ["C", 0.6667, 0.5, 0.53], ["C", 0.8333, 0.8333, 0.53], ["C", 0.6667, 1.0, 0.53], ["C", 0.8333, 0.3333, 0.53], ["C", 0.0, 0.6667, 0.53], ["C", 0.0, 0.1667, 0.53], ["Si", 0.1667, 0.5, 0.4886], ["Si", 0.3333, 0.8333, 0.4886], ["Si", 0.1667, 1.0, 0.4886], ["Si", 0.3333, 0.3333, 0.4886], ["Si", 0.5, 0.6667, 0.4886], ["Si", 0.5, 0.1667, 0.4886], ["Si", 0.6667, 0.5, 0.4886], ["Si", 0.8333, 0.8333, 0.4886], ["Si", 0.6667, 1.0, 0.4886], ["Si", 0.8333, 0.3333, 0.4886], ["Si", 0.0, 0.6667, 0.4886], ["Si", 0.0, 0.1667, 0.4886], ["C", 0.1667, 0.6667, 0.4749], ["C", 0.3333, 0.0, 0.4749], ["C", 0.1667, 0.1667, 0.4749], ["C", 0.3333, 0.5, 0.4749], ["C", 0.5, 0.8333, 0.4749], ["C", 0.5, 0.3333, 0.4749], ["C", 0.6667, 0.6667, 0.4749], ["C", 0.8333, 0.0, 0.4749], ["C", 0.6667, 0.1667, 0.4749], ["C", 0.8333, 0.5, 0.4749], ["C", 0.0, 0.8333, 0.4749], ["C", 0.0, 0.3333, 0.4749], ["Si", 0.1667, 0.6667, 0.4336], ["Si", 0.3333, 0.0, 0.4336], ["Si", 0.1667, 0.1667, 0.4336], ["Si", 0.3333, 0.5, 0.4336], ["Si", 0.5, 0.8333, 0.4336], ["Si", 0.5, 0.3333, 0.4336], ["Si", 0.6667, 0.6667, 0.4336], ["Si", 0.8333, 0.0, 0.4336], ["Si", 0.6667, 0.1667, 0.4336], ["Si", 0.8333, 0.5, 0.4336], ["Si", 0.0, 0.8333, 0.4336], ["Si", 0.0, 0.3333, 0.4336], ["C", 1.0, 0.5, 0.42], ["C", 0.1667, 0.8333, 0.42], ["C", 0.0, 0.0, 0.42], ["C", 0.1667, 0.3333, 0.42], ["C", 0.3333, 0.6667, 0.42], ["C", 0.3333, 0.1667, 0.42], ["C", 0.5, 0.5, 0.42], ["C", 0.6667, 0.8333, 0.42], ["C", 0.5, 1.0, 0.42], ["C", 0.6667, 0.3333, 0.42], ["C", 0.8333, 0.6667, 0.42], ["C", 0.8333, 0.1667, 0.42], ["Si", 1.0, 0.5, 0.3786], ["Si", 0.1667, 0.8333, 0.3786], ["Si", 0.0, 0.0, 0.3786], ["Si", 0.1667, 0.3333, 0.3786], ["Si", 0.3333, 0.6667, 0.3786], ["Si", 0.3333, 0.1667, 0.3786], ["Si", 0.5, 0.5, 0.3786], ["Si", 0.6667, 0.8333, 0.3786], ["Si", 0.5, 1.0, 0.3786], ["Si", 0.6667, 0.3333, 0.3786], ["Si", 0.8333, 0.6667, 0.3786], ["Si", 0.8333, 0.1667, 0.3786], ["C", 0.1667, 0.6667, 0.3649], ["C", 0.3333, 0.0, 0.3649], ["C", 0.1667, 0.1667, 0.3649], ["C", 0.3333, 0.5, 0.3649], ["C", 0.5, 0.8333, 0.3649], ["C", 0.5, 0.3333, 0.3649], ["C", 0.6667, 0.6667, 0.3649], ["C", 0.8333, 0.0, 0.3649], ["C", 0.6667, 0.1667, 0.3649], ["C", 0.8333, 0.5, 0.3649], ["C", 0.0, 0.8333, 0.3649], ["C", 0.0, 0.3333, 0.3649], ["H", 0.1667, 0.6667, 0.3415], ["H", 0.3333, 0.0, 0.3415], ["H", 0.1667, 0.1667, 0.3415], ["H", 0.3333, 0.5, 0.3415], ["H", 0.5, 0.8333, 0.3415], ["H", 0.5, 0.3333, 0.3415], ["H", 0.6667, 0.6667, 0.3415], ["H", 0.8333, 0.0, 0.3415], ["H", 0.6667, 0.1667, 0.3415], ["H", 0.8333, 0.5, 0.3415], ["H", 0.0, 0.8333, 0.3415], ["H", 0.0, 0.3333, 0.3415], ["Si", 0.0003, 0.4996, 0.0001], ["Si", 0.1651, 0.8294, 0.0013], ["Si", 0.9997, 0.999, 0.0006], ["Si", 0.1638, 0.3298, 0.9993], ["Si", 0.3346, 0.6652, 0.0017], ["Si", 0.3322, 0.1653, 0.9999], ["Si", 0.5012, 0.4987, 0.9988], ["Si", 0.6698, 0.833, 0.0007], ["Si", 0.4956, 0.9963, 0.9962], ["Si", 0.6645, 0.3325, 0.9997], ["Si", 0.8314, 0.6645, 0.9998], ["Si", 0.8351, 0.1644, 0.9995], ["C", 0.1672, 0.6641, 0.0146], ["C", 0.3332, 0.9978, 0.0133], ["C", 0.1652, 0.1657, 0.0138], ["C", 0.3332, 0.4966, 0.0126], ["C", 0.5015, 0.8337, 0.0126], ["C", 0.4996, 0.3329, 0.0136], ["C", 0.6657, 0.6643, 0.0138], ["C", 0.8341, 0.9997, 0.0144], ["C", 0.6651, 0.164, 0.0111], ["C", 0.8332, 0.499, 0.0131], ["C", 0.9979, 0.8311, 0.0135], ["C", 0.9994, 0.3329, 0.0134], ["Si", 0.1667, 0.6661, 0.0554], ["Si", 0.3339, 0.9997, 0.0545], ["Si", 0.1661, 0.1664, 0.0548], ["Si", 0.3333, 0.4988, 0.0546], ["Si", 0.5004, 0.8341, 0.0545], ["Si", 0.4999, 0.3335, 0.0547], ["Si", 0.6664, 0.6658, 0.0549], ["Si", 0.8337, 0.0002, 0.0551], ["Si", 0.6658, 0.1657, 0.0539], ["Si", 0.8333, 0.4999, 0.0547], ["Si", 0.9992, 0.833, 0.055], ["Si", 0.9999, 0.3332, 0.0547], ["C", 0.1667, 0.5, 0.0686], ["C", 0.3333, 0.8333, 0.0686], ["C", 0.1667, 1.0, 0.0686], ["C", 0.3333, 0.3333, 0.0686], ["C", 0.5, 0.6667, 0.0686], ["C", 0.5, 0.1667, 0.0686], ["C", 0.6667, 0.5, 0.0686], ["C", 0.8333, 0.8333, 0.0686], ["C", 0.6667, 1.0, 0.0686], ["C", 0.8333, 0.3333, 0.0686], ["C", 0.0, 0.6667, 0.0686], ["C", 0.0, 0.1667, 0.0686], ["Si", 0.1667, 0.5, 0.11], ["Si", 0.3333, 0.8333, 0.11], ["Si", 0.1667, 1.0, 0.11], ["Si", 0.3333, 0.3333, 0.11], ["Si", 0.5, 0.6667, 0.11], ["Si", 0.5, 0.1667, 0.11], ["Si", 0.6667, 0.5, 0.11], ["Si", 0.8333, 0.8333, 0.11], ["Si", 0.6667, 1.0, 0.11], ["Si", 0.8333, 0.3333, 0.11], ["Si", 0.0, 0.6667, 0.11], ["Si", 0.0, 0.1667, 0.11], ["C", 0.1667, 0.6667, 0.1238], ["C", 0.3333, 0.0, 0.1238], ["C", 0.1667, 0.1667, 0.1238], ["C", 0.3333, 0.5, 0.1238], ["C", 0.5, 0.8333, 0.1238], ["C", 0.5, 0.3333, 0.1238], ["C", 0.6667, 0.6667, 0.1238], ["C", 0.8333, 0.0, 0.1238], ["C", 0.6667, 0.1667, 0.1238], ["C", 0.8333, 0.5, 0.1238], ["C", 0.0, 0.8333, 0.1238], ["C", 0.0, 0.3333, 0.1238], ["Si", 0.1667, 0.6667, 0.165], ["Si", 0.3333, 0.0, 0.165], ["Si", 0.1667, 0.1667, 0.165], ["Si", 0.3333, 0.5, 0.165], ["Si", 0.5, 0.8333, 0.165], ["Si", 0.5, 0.3333, 0.165], ["Si", 0.6667, 0.6667, 0.165], ["Si", 0.8333, 0.0, 0.165], ["Si", 0.6667, 0.1667, 0.165], ["Si", 0.8333, 0.5, 0.165], ["Si", 0.0, 0.8333, 0.165], ["Si", 0.0, 0.3333, 0.165], ["C", 1.0, 0.5, 0.1786], ["C", 0.1667, 0.8333, 0.1786], ["C", 0.0, 0.0, 0.1786], ["C", 0.1667, 0.3333, 0.1786], ["C", 0.3333, 0.6667, 0.1786], ["C", 0.3333, 0.1667, 0.1786], ["C", 0.5, 0.5, 0.1786], ["C", 0.6667, 0.8333, 0.1786], ["C", 0.5, 1.0, 0.1786], ["C", 0.6667, 0.3333, 0.1786], ["C", 0.8333, 0.6667, 0.1786], ["C", 0.8333, 0.1667, 0.1786], ["Si", 1.0, 0.5, 0.22], ["Si", 0.1667, 0.8333, 0.22], ["Si", 0.0, 0.0, 0.22], ["Si", 0.1667, 0.3333, 0.22], ["Si", 0.3333, 0.6667, 0.22], ["Si", 0.3333, 0.1667, 0.22], ["Si", 0.5, 0.5, 0.22], ["Si", 0.6667, 0.8333, 0.22], ["Si", 0.5, 1.0, 0.22], ["Si", 0.6667, 0.3333, 0.22], ["Si", 0.8333, 0.6667, 0.22], ["Si", 0.8333, 0.1667, 0.22], ["C", 0.1667, 0.6667, 0.2338], ["C", 0.3333, 0.0, 0.2338], ["C", 0.1667, 0.1667, 0.2338], ["C", 0.3333, 0.5, 0.2338], ["C", 0.5, 0.8333, 0.2338], ["C", 0.5, 0.3333, 0.2338], ["C", 0.6667, 0.6667, 0.2338], ["C", 0.8333, 0.0, 0.2338], ["C", 0.6667, 0.1667, 0.2338], ["C", 0.8333, 0.5, 0.2338], ["C", 0.0, 0.8333, 0.2338], ["C", 0.0, 0.3333, 0.2338], ["H", 0.1667, 0.6667, 0.2572], ["H", 0.3333, 0.0, 0.2572], ["H", 0.1667, 0.1667, 0.2572], ["H", 0.3333, 0.5, 0.2572], ["H", 0.5, 0.8333, 0.2572], ["H", 0.5, 0.3333, 0.2572], ["H", 0.6667, 0.6667, 0.2572], ["H", 0.8333, 0.0, 0.2572], ["H", 0.6667, 0.1667, 0.2572], ["H", 0.8333, 0.5, 0.2572], ["H", 0.0, 0.8333, 0.2572], ["H", 0.0, 0.3333, 0.2572], ["O", 0.1505, 0.3216, 0.9631], ["O", 0.1778, 0.9799, 0.6911], ["Ta", 0.6834, 0.8108, 0.6742], ["O", 0.2638, 0.8201, 0.9184], ["Ta", 0.4866, 0.0206, 0.7848], ["O", 0.6605, 0.0294, 0.8117], ["O", 0.6626, 0.352, 0.9639], ["O", 0.9251, 0.4138, 0.6795], ["O", 0.0113, 0.686, 0.6779], ["O", 0.0785, 0.0405, 0.738], ["O", 0.2237, 0.5571, 0.8179], ["Ta", 0.8511, 0.1463, 0.8252], ["O", 0.8005, 0.5451, 0.7086], ["O", 0.6204, 0.2595, 0.8676], ["Ta", 0.3723, 0.0564, 0.8637], ["O", 0.3275, 0.0182, 0.761], ["O", 0.843, 0.6628, 0.6353], ["O", 0.9669, 0.302, 0.7975], ["O", 0.4801, 0.501, 0.6336], ["Ta", 0.8139, 0.5998, 0.7861], ["O", 0.7969, 0.4591, 0.9099], ["O", 0.9961, 0.5191, 0.6319], ["Er", 0.03, 0.0044, 0.8793], ["O", 0.176, 0.5644, 0.7561], ["O", 0.0173, 0.7543, 0.7461], ["O", 0.5144, 0.0156, 0.6356], ["Ta", 0.0474, 0.8696, 0.6618], ["O", 0.4335, 0.4439, 0.8126], ["O", 0.5416, 0.6393, 0.6942], ["Ta", 0.4811, 0.9483, 0.9157], ["O", 0.859, 0.2694, 0.8542], ["Er", 0.3955, 0.6825, 0.7327], ["Ta", 0.7772, 0.2886, 0.8921], ["Er", 0.4252, 0.3376, 0.7701], ["O", 0.6169, 0.4554, 0.6744], ["O", 0.9583, 0.2995, 0.9089], ["Ta", 0.4106, 0.5866, 0.8287], ["O", 0.9969, 0.9941, 0.9639], ["Ta", 0.6661, 0.4863, 0.9362], ["O", 0.8823, 0.0327, 0.7856], ["Ta", 0.8281, 0.8408, 0.9365], ["O", 0.6616, 0.4989, 0.7571], ["Ta", 0.1296, 0.4897, 0.6564], ["O", 0.3599, 0.223, 0.8531], ["O", 0.713, 0.5056, 0.818], ["Er", 0.6829, 0.1464, 0.6642], ["O", 0.6393, 0.7901, 0.7436], ["O", 0.3388, 0.1762, 0.6354], ["O", 0.6739, 0.0471, 0.7581], ["O", 0.7023, 0.3469, 0.6359], ["Ta", 0.1806, 0.647, 0.9412], ["Er", 0.5501, 0.4119, 0.8592], ["O", 0.6646, 0.9578, 0.6882], ["O", 0.9877, 0.8506, 0.9147], ["Ta", 0.0032, 0.1958, 0.935], ["O", 0.2076, 0.5397, 0.6935], ["O", 0.6696, 0.1312, 0.9147], ["O", 0.517, 0.4106, 0.9085], ["O", 0.4829, 0.9841, 0.9605], ["O", 0.6929, 0.8361, 0.9655], ["O", 0.8436, 0.1705, 0.635], ["Ta", 0.8189, 0.5123, 0.6653], ["O", 0.4519, 0.8294, 0.774], ["O", 0.3906, 0.086, 0.9055], ["O", 0.0135, 0.5131, 0.9639], ["O", 0.5951, 0.2261, 0.7726], ["O", 0.8563, 0.0031, 0.9144], ["Ta", 0.1802, 0.915, 0.7323], ["O", 0.2866, 0.6379, 0.6348], ["O", 0.3267, 0.1634, 0.9653], ["O", 0.8198, 0.6615, 0.9631], ["O", 0.1752, 0.9357, 0.8638], ["Er", 0.3852, 0.3391, 0.6639], ["O", 0.2543, 0.7968, 0.72], ["O", 0.6648, 0.8226, 0.6343], ["O", 0.5703, 0.7464, 0.8133], ["Er", 0.209, 0.9986, 0.9357], ["O", 0.9389, 0.2424, 0.7365], ["Er", 0.4328, 0.5706, 0.9195], ["O", 0.1619, 0.8452, 0.6331], ["O", 0.0064, 0.985, 0.6348], ["O", 0.0038, 0.6312, 0.8017], ["O", 0.1565, 0.8115, 0.9659], ["O", 0.33, 0.6598, 0.9651], ["Ta", 0.5973, 0.5087, 0.7169], ["O", 0.9193, 0.0439, 0.8442], ["O", 0.4476, 0.5628, 0.8669], ["O", 0.6792, 0.2295, 0.7103], ["Ta", 0.7533, 0.2425, 0.7459], ["O", 0.4392, 0.5133, 0.7444], ["O", 0.8862, 0.4472, 0.7604], ["Ta", 0.0269, 0.155, 0.7584], ["O", 0.6893, 0.671, 0.9168], ["O", 0.8567, 0.1619, 0.9642], ["Er", 0.0305, 0.5798, 0.72], ["O", 0.7941, 0.762, 0.7866], ["O", 0.4733, 0.9483, 0.8735], ["Ta", 0.6775, 0.8674, 0.7797], ["O", 0.5149, 0.7964, 0.9165], ["O", 0.8649, 0.8393, 0.6826], ["O", 0.4496, 0.3191, 0.7157], ["O", 0.2161, 0.5421, 0.9145], ["O", 0.1381, 0.1581, 0.9132], ["O", 0.1662, 0.348, 0.6379], ["Ta", 0.0714, 0.5085, 0.7903], ["O", 0.5134, 0.5057, 0.9623], ["O", 0.4084, 0.0247, 0.8196], ["O", 0.1999, 0.2776, 0.7749]]}, "definitions": "The barrier for holes is the channel's valence edge less the insulator's, and that for electrons is the insulator's conduction edge less the channel's. By our own rule, the glass's valence edge passes over one filled level for every 20 anions, which in oxides usually puts it 0.2 to 0.7 eV under the highest, and with nitrogen can put it further. Its conduction edge passes over up to as many empty levels that are spread over fewer than ten atoms.", "run_times": ["r²SCAN and HSE06 on the channel's crystal in our DFT code (8 atoms): 8 s on 16 vCPUs (Intel Xeon).", "melt, quench and vibrations of the glass with PET-MAD, 6 runs (96 atoms): 1,854 to 4,961 s each on 4 vCPUs (AMD EPYC).", "r²SCAN relaxation of the glass in our DFT code, 6 runs (96 atoms): 198 to 1,386 s each on 16 vCPUs (Intel Xeon).", "levels of the glass in our DFT code, once with HSE06 and twice with dielectric-dependent PBE0, 6 runs (96 atoms): 283 to 347 s each on 16 vCPUs (AMD EPYC, Intel Xeon).", "melt and quench of the insulator on the channel with PET-MAD, 10 runs (276 atoms): 1,160 to 1,744 s each on 16 vCPUs (AMD EPYC, Intel Xeon).", "r²SCAN relaxation of the stack in our DFT code, 10 runs (372 atoms): 290 to 573 s each on 16 vCPUs (Intel Xeon)."]}